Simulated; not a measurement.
{"formula": "GaP", "space_group": "F-43m", "property": "the optical frequencies, with the atoms that move in each", "method": {"name": "lattice dynamics at Γ, starting from the crystal as relaxed in MS2", "program": "VASP 6.6.1", "run_in": "MS2", "as_run": ["VASP calculated the vibrations at Γ from displacements in MS2, for the relaxed crystal."], "in_general": "The harmonic frequencies at the zone centre of the primitive cell are calculated in the ground state's own method and magnetic order, for a metal or an insulator. They leave out the longitudinal shift, anharmonicity and the rest of the zone, so they can't show that a crystal is stable. Against 15 or more crystals' measurements, r²SCAN's and HSE06's highest frequency was typically 2 or 3% off, more if soft. Our DFT code gives the force constants, or VASP the forces on displaced atoms, from which our own scripts take them. The scripts impose the crystal's symmetry and the acoustic sum rule, and find the modes."}, "notes": ["VASP calculated the vibrations at Γ from displacements in MS2, for the relaxed crystal."], "structure": {"cell": {"a": 5.459}, "sites": [["Ga", "4a", 0, 0, 0], ["P", "4c", 0.25, 0.25, 0.25]], "relaxed_in": "MS2", "starting_structure": "a measured one from the Crystallography Open Database"}, "values": {"lowest_optical_vibration_at_Γ_in_cm⁻¹": 366, "highest_vibration_at_Γ_without_the_longitudinal_shift_in_cm⁻¹": 366}, "notes_on_the_results": {"notes": ["Optical vibrations at Γ in cm⁻¹: 366 (×3). Its kinetic energy is 69% P and 31% Ga. In a polar crystal these are the transverse frequencies.", "Each element's frequency in cm⁻¹, if one of its atoms moved in every primitive cell, all in step, with the other atoms held, as a root mean square over sites and directions: Ga 203 and P 305. That leaves out the forces between an atom and its own copies, the nearest 3.9 Å away, so an atom that moved alone could be far faster. The root mean square of all the frequencies at Γ, with the three acoustic ones as zero, is 259 cm⁻¹."]}, "run_times": {"this_calculation": ["VASP, MS2 forces in one displaced cell for Γ phonons, 4 runs (2 atoms, 7×7×7 k-mesh): 29 to 51 s each on 16 vCPUs, summing to 2.7 min."]}}